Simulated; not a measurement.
{"formula": "ZrRh2Cu", "space_group": "Fm-3m", "property": "Bader charges", "method": {"name": "r²SCAN, with Bader's analysis of the density", "program": "our DFT code", "known_error": "In our tests on over 100 crystals, our DFT code's and VASP's mean charges of an element differed by 0.01 e in the median, and by about 0.3 e at most, in perchlorates, where our DFT code's match a calculation with all the electrons."}, "notes": ["A Bader charge is not an oxidation state: in a salt it's usually smaller, and in an alloy it also counts how the atoms share the space.", "Our own script averages the atoms' charges, and gives any maximum of the density on a bond between two like atoms of a non-metal or metalloid to those atoms.", "Electrons between the atoms, as in an electride, count as an atom's unless the density has a maximum there."], "structure": {"cell": {"a": 6.217}, "sites": [["Zr", "4a", 0, 0, 0], ["Rh", "8c", 0.25, 0.25, 0.25], ["Cu", "4b", 0.5, 0.5, 0.5]], "relaxed_in": "r²SCAN", "starting_structure": "a calculated one from the Alexandria database"}, "values": {"mean_charges_e": {"Zr": 1.71, "Rh": -0.85, "Cu": -0.01}, "mean_basin_volumes_Å3": {"Zr": 12.1, "Rh": 17.9, "Cu": 12.2}}, "ground_state": {"method": "r²SCAN", "program": "our DFT code", "energy_above_hull_meV_per_atom": 75, "magnetic_order": "none"}, "notes_on_the_results": {"notes": ["The remaining notes are on the crystal's structure and ground state.", "The crystal lies 75 meV per atom above another structure of this formula, one from Alexandria in space group P4/mmm."]}, "run_times": {"this_property": ["Our DFT code, r²SCAN single point with Bader charges (4 atoms, 15×15×15 k-mesh): 19 s on 4 vCPUs (Intel Xeon)."]}}